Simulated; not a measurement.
{"formula": "CaCuCrS3", "space_group": "P2_1/m", "property": "refractive index and optical absorption", "method": {"name": "r²SCAN by independent particles, moved to HSE06's gap, without excitons, local fields, phonons or spin–orbit coupling", "program": "dft", "known_error": "We have no test on magnets, and in our tests on 54 other crystals with direct gaps over 1.2 eV, it missed the refractive index measured below the gap by 3% on average."}, "notes": ["HSE06 can open a false gap in a magnetic chalcogenide, pnictide or intermetallic compound of V, Cr, Fe, Co or Ni that is really a metal, or make a real gap far too wide: in one of our tests three times the measured one.", "The onsets share the error of HSE06's gap. In our tests on 44 magnetic insulators of 3d metals, HSE06 missed the measured gap, mostly an edge of absorption, by 0.7 eV on average, and was usually too wide.", "The remaining notes are on the crystal's structure and ground state.", "r²SCAN can choose the wrong magnetic order, or give one to a crystal that really has none."], "caution": "Some of these results are doubtful; see the notes after them.", "values": {"refractive_index_at_long_wavelengths": 2.78, "electronic_permittivity": 7.71, "refractive_index_at_589_nm": 3.17, "refractive_index_at_589_nm_by_polarisation": {"at 23° from a": 3.03, "along b": 3.11, "at 38° from c": 3.37}, "birefringence_at_long_wavelengths": 0.213, "birefringence_at_589_nm": 0.339, "abbe_number": null, "onset_of_direct_absorption_at_1_per_μm_eV": 1.79, "onset_above_band_gap_eV": 0.33, "onset_of_direct_absorption_at_10_per_μm_eV": 2.5, "direct_absorption_at_589_nm_per_μm": 3.9, "efficiency_of_an_ideal_solar_cell_0.5_μm_thick_by_direct_absorption_percent": 24.0}, "structure": {"cell": {"a": 7.368, "b": 3.668, "c": 8.228, "beta": 104.81}, "sites": [["Ca", "2e", 0.2023, 0.25, 0.2525], ["Cu", "2e", 0.0857, 0.25, 0.5904], ["Cr", "2e", 0.669, 0.25, 0.1559], ["S", "2e", 0.1151, 0.25, 0.8716], ["S", "2e", 0.554, 0.25, 0.8546], ["S", "2e", 0.7478, 0.25, 0.4676]], "relaxed_in": "r²SCAN", "starting_structure": "a calculated one from the Open Quantum Materials Database"}, "ground_state": {"method": "r²SCAN", "program": "dft", "energy_above_hull_meV_per_atom": 61, "magnetic_order": "antiferromagnetic"}, "notes_on_the_results": {"notes": ["Every transition is moved up by 0.75 eV, which makes the least direct gap 1.45 eV, as in HSE06. That is also its band gap.", "The transition across r²SCAN's least direct gap is forbidden or nearly so: its Kane energy 2|p|²/m is under 0.01 eV. The first transition at that point whose mean Kane energy is 1 eV or more lies 1.91 eV higher.", "Direct absorption that is under 1 per μm, but can still matter in a thick piece, begins at the least direct gap of 1.45 eV.", "Some polarisation reaches 1 per μm at 1.58 eV, and at 2.06 eV all of them do, a spread of 0.48 eV. The first polarisation lies along b and the last at 36° from a, 90° apart.", "Up to 8 eV, the mean ε₂, smoothed by 0.1 eV, has peaks of 7.3 at 3.3 eV, 7.0 at 4.8 eV and 7.5 at 6.3 eV.", "Light of 589 nm lies above the direct gap, so the index there is the real part of a complex one, which we haven't tested and which can change fast with the wavelength. The mean index rises by 0.3273 from 656 to 486 nm, for an Abbe number of 6.7, which doesn't count, since the crystal absorbs at or near those wavelengths.", "Sunlight (AM1.5G) offers 30.7 mA/cm² above the band gap of 1.45 eV, of which a film 500 nm thick on a mirror, with no reflection at its front, absorbs 22.7. With only the radiative loss of a perfect absorber with that gap, a film's efficiency would be 24.0%. That is as uncertain as the absorption near the edge.", "The shift exceeds the gap that it corrects, so the strength of the absorption near the edge is uncertain. Where that absorption is strong, the index is uncertain too, even at long wavelengths. In a magnet one shift for all transitions is crude, and those within an ion's own shell, which colour many such crystals, are missing.", "The remaining notes are on the crystal's structure and ground state.", "Without a U, the gap in r²SCAN of a compound with moments on an open d shell can be several times too narrow."]}, "run_times": {"this_property": ["HSE06 single point with band energies (24 atoms, 18 k-points, bands at 7 k-points, spin-polarised): 82 s on 16 vCPUs (AMD EPYC).", "r²SCAN single point with independent-particle optics (24 atoms, 96 k-points, 48-point k-mesh for the optics, 248 bands, k·p interpolation between the k-points, spin-polarised): 2.2 min on 16 vCPUs (AMD EPYC).", "r²SCAN single point with independent-particle optics (24 atoms, 96 k-points, 1 k-point for the optics, 73 empty bands, spin-polarised): 81 s on 16 vCPUs (AMD EPYC).", "Together these used 79 vCPU-minutes."]}}